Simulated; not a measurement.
{"series": "Core levels after adsorption of OHx on bare In₀.₅Ga₀.₅As(110)", "what_changes": "the number of H", "about": "These values are gathered from the members' own records, and the series may have further members that aren't given here. A pair of members is compared in the methods that have both. The methods disagree on it if two put it in opposite orders, each by more than any stated margin, and it's otherwise too close to tell if one is within that margin. Signs are counted likewise. A percentage is null where the mean size is within the margin. Agreement between methods doesn't show that they're right.", "quantities": [{"quantity": "O 1s binding energy from the clean face's vacuum level, in eV", "methods_and_checks": ["Plane-wave PAW DFT in VASP 6.6.1, as the difference of total energies with and without a core hole, corrected on a surface for the hole's periodic images. Each functional takes the same structure, which r²SCAN+rVV10 in our DFT code relaxed, mostly from a learned potential's proposal. Each element's binding energies are tied to one measured line, so the functionals' agreement on their size shows little, and it's their changes between members that test them. The runs have a frozen core, and on our test molecules r²SCAN's 2p shifts of Al, Si, P and S were on average 6 to 7% larger than all-electron PySCF's, by up to 0.6 eV, and some metals' were off by as large a share or more. A small shift whose initial- and final-state parts nearly cancel can be off by a larger one. A member with unlike atoms of an element gives the sort that its note names. Unless the quantity names an element, that atom can be of another element from one member to the next, as the one that binds comes first. Outside metals each face has its own zero, its vacuum level, so a change of binding energy between faces includes that of their potentials, and spectra wouldn't show it as it stands. Members can differ in their site and coverage, and their own records have the known errors."], "members": [{"member": "O", "note": "1s of O, bonded to As and Ga of the surface; its sort is unchecked against measurements", "r²SCAN": 534.75, "HSE06": 534.63, "PBEsol": 534.87}, {"member": "H2O", "note": "1s of O in H2O, bonded to 2 H, and to Ga of the surface; its sort is unchecked against measurements", "r²SCAN": 538.5, "HSE06": 538.49, "PBEsol": 538.32}], "agreement": {"margin": 0.1, "all methods": {"on_each_member's_sign": {"agree": 2, "disagree": 0}, "on_each_pair's_order": {"agree": 1, "disagree": 0}}, "HSE06 against r²SCAN": {"on_each_member's_sign": {"agree": 2, "disagree": 0}, "on_each_pair's_order": {"agree": 1, "disagree": 0}, "mean_difference": -0.065, "mean_absolute_difference_as_percent_of_the_mean_size": 0.0, "mean_absolute_difference_in_changes_between_members_as_percent_of_their_mean_size": 2.9}, "PBEsol against r²SCAN": {"on_each_member's_sign": {"agree": 2, "disagree": 0}, "on_each_pair's_order": {"agree": 1, "disagree": 0}, "mean_difference": -0.03, "mean_absolute_difference_as_percent_of_the_mean_size": 0.0, "mean_absolute_difference_in_changes_between_members_as_percent_of_their_mean_size": 8.0}}}, {"quantity": "shift from the substrate's own line, of a surface atom that the species has changed, in eV", "methods_and_checks": ["Plane-wave PAW DFT in VASP 6.6.1, as the difference of total energies with and without a core hole, corrected on a surface for the hole's periodic images. Each functional takes the same structure, which r²SCAN+rVV10 in our DFT code relaxed, mostly from a learned potential's proposal. Each element's binding energies are tied to one measured line, so the functionals' agreement on their size shows little, and it's their changes between members that test them. The runs have a frozen core, and on our test molecules r²SCAN's 2p shifts of Al, Si, P and S were on average 6 to 7% larger than all-electron PySCF's, by up to 0.6 eV, and some metals' were off by as large a share or more. A small shift whose initial- and final-state parts nearly cancel can be off by a larger one. A member with unlike atoms of an element gives the sort that its note names. Unless the quantity names an element, that atom can be of another element from one member to the next, as the one that binds comes first. Outside metals each face has its own zero, its vacuum level, so a change of binding energy between faces includes that of their potentials, and spectra wouldn't show it as it stands. Members can differ in their site and coverage, and their own records have the known errors."], "members": [{"member": "O", "note": "2p3/2 of surface Ga bonded to 2 As, and to O of the species; its sort is unchecked against measurements", "r²SCAN": 0.28, "HSE06": 0.31, "PBEsol": 0.26}, {"member": "H2O", "note": "2p3/2 of surface Ga bonded to 3 As, and to O of the species; its sort is unchecked against measurements", "r²SCAN": 0.17, "HSE06": 0.18, "PBEsol": 0.16}], "agreement": {"margin": 0.1, "all methods": {"on_each_member's_sign": {"agree": 2, "disagree": 0}, "on_each_pair's_order": {"agree": 0, "disagree": 0, "too_close_to_tell": 1}}, "HSE06 against r²SCAN": {"on_each_member's_sign": {"agree": 2, "disagree": 0}, "on_each_pair's_order": {"agree": 1, "disagree": 0}, "mean_difference": 0.02, "mean_absolute_difference_as_percent_of_the_mean_size": 8.9, "mean_absolute_difference_in_changes_between_members_as_percent_of_their_mean_size": 18.2}, "PBEsol against r²SCAN": {"on_each_member's_sign": {"agree": 2, "disagree": 0}, "on_each_pair's_order": {"agree": 0, "disagree": 0, "too_close_to_tell": 1}, "mean_difference": -0.015, "mean_absolute_difference_as_percent_of_the_mean_size": 6.7, "mean_absolute_difference_in_changes_between_members_as_percent_of_their_mean_size": 9.1}}}]}